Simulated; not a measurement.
{"formula": "Hf7Pt3", "space_group": "P6_3mc", "property": "Bader charges", "method": {"name": "r²SCAN, with Bader's analysis of the density", "program": "our DFT code", "known_error": "In our tests on over 100 crystals, our DFT code's and VASP's mean charges of an element differed by 0.01 e in the median, and by about 0.3 e at most, in perchlorates, where our DFT code's match a calculation with all the electrons."}, "notes": ["Sites are numbered by element in the order of the structure's list, and are given only where an element's atoms differ by 0.05 e or more.", "A Bader charge is not an oxidation state: in a salt it's usually smaller, and in an alloy it also counts how the atoms share the space.", "Our own script averages the atoms' charges, and gives any maximum of the density on a bond between two like atoms of a non-metal or metalloid to those atoms.", "Electrons between the atoms, as in an electride, count as an atom's unless the density has a maximum there.", "The values leave out spin–orbit coupling."], "structure": {"cell": {"a": 9.153, "c": 5.798}, "sites": [["Hf", "2b", "1/3", "2/3", 0], ["Hf", "6c", 0.1397, 0.8603, 0.1611], ["Hf", "6c", 0.4599, 0.5401, 0.4525], ["Pt", "6c", 0.1881, 0.8119, 0.7204]], "relaxed_in": "r²SCAN", "starting_structure": "a calculated one from the Alexandria database"}, "values": {"mean_charges_e": {"Hf": 1.16, "Pt": -2.71}, "charges_of_unlike_sites_e": {"Hf1": 1.04, "Hf2": 1.27, "Hf3": 1.1}, "mean_basin_volumes_Å3": {"Hf": 17.4, "Pt": 29.5}}, "ground_state": {"method": "r²SCAN", "program": "our DFT code", "energy_above_hull_meV_per_atom": 33, "magnetic_order": "none"}, "run_times": {"this_property": ["Our DFT code, r²SCAN single point with Bader charges (20 atoms, 324 k-points): 2.5 min on 16 vCPUs (Intel Xeon)."]}}